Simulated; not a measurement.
{"material": "amorphous Hf₉₀La₁₀ oxide", "family": "amorphous high-κ oxides", "design": {"base": "Hf", "second": "La", "second_percent": 10, "third": null, "third_percent": 0, "fourth": null, "fourth_percent": 0, "nitrogen": 0}, "nominal_atomic_percent": {"Hf": 30.51, "La": 3.39, "O": 66.1}, "method": "One cell of this glass, which learned potentials quenched from the melt and DFT then relaxed. One cell's values scatter about the glass's. Springs kept the hot anions from pairing. So fast a quench leaves more disorder than a real glass has, and the composition may really crystallise or unmix. VASP then calculated the cells in r²SCAN+rVV10 at one k-point, without spin. A cell counts as relaxed if no force is over 0.15 eV/Å. A learned potential proposes how the ions follow a strain or a field, and directions in which it slides are pinned. That can leave one cell's modulus a fifth too high. The moduli are Voigt's averages, an upper bound. Neighbours are counted within 1.32 times the cation's usual distance to its three nearest anions, and their means are over the cations. The mean bond length averages each kind of bond's median. The formation energy is from the elements' crystals and molecules, whose runs had their own cutoff and k-meshes, with no correction. The electrons' responses are plain r²SCAN's. The spectrum is of independent electrons on a finer mesh, with the empty bands raised by HSE06's shift. Tauc's line is fitted where α is 30,000 to 200,000 per cm, and no gap is given where it ends well below the cells' lowest transitions. The index is at 633 nm, from ε∞ in a finite field, with that spectrum's dispersion.", "check_against_measurements": {"summary": "Against measurements on dense films and bulk glasses of oxides and oxynitrides, this method's mean error, and its root-mean-square error in a change, were: density 1% low and 5% (45 cases); Young's modulus 18% low and 21% (29 cases); index 1% high and 3% (34 cases); dielectric constant κ 3% low and 37% (76 cases); Tauc gap 13% low and 23% (31 cases, and 1 with no value). Over amorphous materials of all sorts, they were 1% high and 2% for 50 bond lengths, and 1% high and 13% for 53 coordination numbers. No formation energy or thermal conductivity was compared.", "properties": {"density": {"bar": "met", "least_change_taken_as_resolved": "12%"}, "Young's modulus": {"bar": "missed, with an error in a change of 21% (23% among films), against a bar of 11% and 64% for predicting no change", "least_change_taken_as_resolved": "26%"}, "refractive index": {"bar": "missed, with an error in a change of 4.1% among films, against a bar of 3.5% and 19% for predicting no change", "least_change_taken_as_resolved": "7%"}, "dielectric constant κ": {"bar": "missed, with an error in a change of 37% (45% among films), against a bar of 15% and 90% for predicting no change", "least_change_taken_as_resolved": "57%"}, "Tauc gap": {"bar": "missed, with an error in a change of 23%, against a bar of 9% and 39% for predicting no change", "least_change_taken_as_resolved": "26%"}, "mean bond length": {"bar": "missed, with an error in a change of 2.7% among films, against a bar of 2% and 22% for predicting no change", "least_change_taken_as_resolved": "4%"}, "mean coordination number": {"bar": "missed, with an error in a change of 13% (15% among films), against a bar of 10% and 69% for predicting no change", "least_change_taken_as_resolved": "17%"}}}, "atoms_in_the_cell": {"Hf": 31, "La": 2, "O": 65}, "density_g_per_cm3": 9.258, "youngs_modulus_gpa": 132.946, "mean_coordination": 6.455, "mean_bond_length_angstrom": 2.133, "formation_energy_ev_per_atom": -3.738, "bulk_modulus_gpa": 144.115, "shear_modulus_gpa": 49.376, "failures": [], "structure_from_the_learned_potential": {"cubic_cell_side_angstrom": 10.756, "positions_angstrom": {"Hf": [[9.894, 3.221, 0.175], [10.039, 0.623, 2.084], [7.728, 5.596, 2.577], [7.109, 7.497, 5.791], [1.985, 7.86, 8.889], [1.509, 3.352, 2.78], [8.629, 0.171, 5.788], [0.523, 6.511, 0.745], [10.62, 8.31, 6.31], [4.373, 8.571, 0.757], [6.801, 10.587, 2.78], [4.032, 5.893, 3.74], [3.94, 5.306, 0.381], [9.759, 6.035, 8.344], [9.006, 2.861, 7.482], [5.225, 5.885, 7.753], [4.76, 2.38, 9.116], [1.551, 3.374, 8.994], [6.347, 9.703, 8.279], [9.854, 8.06, 3.199], [6.983, 4.718, 10.248], [4.779, 2.369, 1.922], [6.371, 3.909, 5.171], [4.983, 0.764, 5.331], [3.351, 3.248, 6.046], [3.508, 8.339, 5.957], [9.65, 0.18, 9.08], [9.485, 2.749, 4.259], [2.473, 0.113, 3.255], [1.032, 5.424, 5.557], [2.221, 0.296, 0.042]], "La": [[7.742, 8.117, 0.241], [1.405, 0.538, 6.8]], "O": [[1.2, 2.291, 10.682], [1.733, 8.962, 7.148], [1.0, 10.547, 1.621], [5.935, 5.334, 3.664], [7.493, 9.382, 6.543], [0.155, 4.159, 4.232], [10.149, 1.717, 5.917], [9.441, 1.154, 0.174], [2.574, 6.716, 4.988], [0.864, 4.687, 1.443], [2.383, 9.566, 4.76], [4.65, 0.236, 3.401], [0.027, 7.454, 9.703], [6.558, 6.087, 1.073], [9.855, 4.609, 6.903], [5.099, 7.542, 4.943], [3.005, 9.223, 9.946], [6.782, 0.099, 4.791], [6.055, 9.011, 1.826], [2.828, 1.89, 2.26], [6.907, 5.566, 6.386], [10.659, 2.08, 8.412], [8.804, 9.633, 2.09], [3.314, 9.984, 1.565], [7.881, 2.619, 5.767], [10.14, 2.706, 2.163], [8.362, 4.264, 1.014], [0.735, 1.356, 3.608], [2.973, 1.443, 5.171], [9.002, 7.352, 6.953], [5.693, 8.856, 9.996], [10.109, 10.091, 7.177], [4.523, 4.891, 5.971], [8.275, 0.956, 7.736], [5.237, 2.733, 3.936], [9.818, 9.466, 4.741], [8.72, 0.948, 3.639], [9.297, 6.723, 1.654], [6.487, 1.337, 1.668], [0.792, 7.809, 2.15], [3.92, 1.438, 10.714], [8.022, 7.242, 3.898], [3.637, 4.313, 2.154], [0.86, 10.512, 9.359], [8.036, 4.059, 3.818], [2.974, 2.079, 7.987], [0.088, 4.696, 9.673], [5.403, 3.576, 0.319], [8.103, 6.226, 9.454], [5.73, 0.769, 8.701], [8.462, 3.433, 9.368], [3.464, 7.062, 7.698], [1.784, 4.112, 6.981], [5.2, 2.44, 6.482], [2.404, 6.603, 10.544], [10.683, 6.986, 4.741], [3.251, 4.125, 9.639], [5.94, 4.021, 8.516], [4.6, 9.991, 6.609], [8.181, 9.599, 9.315], [0.752, 6.658, 7.317], [3.985, 6.898, 1.925], [5.206, 6.079, 9.791], [2.569, 4.266, 4.384], [6.032, 7.688, 7.57]]}}, "structure_relaxed_by_dft": {"cubic_cell_side_angstrom": 10.711, "positions_angstrom": {"Hf": [[9.871, 3.216, 0.182], [9.972, 0.618, 2.068], [7.68, 5.562, 2.566], [7.106, 7.462, 5.772], [1.961, 7.837, 8.866], [1.517, 3.336, 2.757], [8.588, 0.179, 5.752], [0.523, 6.485, 0.735], [10.587, 8.287, 6.269], [4.323, 8.511, 0.734], [6.761, 10.536, 2.75], [4.01, 5.88, 3.765], [3.983, 5.287, 0.418], [9.704, 6.011, 8.307], [8.975, 2.846, 7.442], [5.195, 5.861, 7.718], [4.751, 2.384, 9.082], [1.558, 3.376, 8.959], [6.315, 9.666, 8.235], [9.809, 8.025, 3.176], [6.966, 4.697, 10.198], [4.745, 2.319, 1.904], [6.359, 3.887, 5.157], [4.961, 0.77, 5.278], [3.337, 3.235, 6.011], [3.519, 8.298, 5.967], [9.607, 0.169, 9.047], [9.467, 2.734, 4.237], [2.435, 0.1, 3.244], [1.007, 5.399, 5.54], [2.214, 0.297, 0.065]], "La": [[7.68, 8.088, 0.248], [1.416, 0.542, 6.796]], "O": [[1.202, 2.291, 10.652], [1.733, 8.93, 7.116], [0.968, 10.482, 1.622], [5.905, 5.284, 3.649], [7.477, 9.345, 6.506], [0.162, 4.152, 4.19], [10.123, 1.72, 5.905], [9.394, 1.162, 0.163], [2.548, 6.7, 5.004], [0.846, 4.661, 1.426], [2.412, 9.52, 4.754], [4.634, 0.275, 3.329], [0.013, 7.431, 9.664], [6.461, 6.026, 1.081], [9.821, 4.595, 6.84], [5.071, 7.498, 4.898], [3.001, 9.215, 9.891], [6.74, 0.068, 4.759], [5.992, 8.965, 1.804], [2.788, 1.842, 2.218], [6.893, 5.533, 6.372], [10.625, 2.078, 8.391], [8.746, 9.586, 2.061], [3.278, 9.915, 1.569], [7.849, 2.562, 5.733], [10.1, 2.695, 2.154], [8.333, 4.257, 1.015], [0.708, 1.352, 3.602], [2.946, 1.442, 5.124], [8.96, 7.322, 6.909], [5.652, 8.806, 9.932], [10.064, 10.05, 7.141], [4.504, 4.878, 5.936], [8.24, 0.956, 7.713], [5.206, 2.699, 3.949], [9.794, 9.448, 4.698], [8.668, 0.946, 3.628], [9.257, 6.687, 1.636], [6.492, 1.344, 1.64], [0.802, 7.774, 2.151], [3.924, 1.424, 10.687], [7.975, 7.218, 3.87], [3.617, 4.238, 2.147], [0.861, 10.461, 9.324], [8.021, 4.057, 3.831], [2.964, 2.074, 7.966], [0.112, 4.708, 9.635], [5.396, 3.547, 0.311], [8.048, 6.228, 9.408], [5.719, 0.771, 8.689], [8.461, 3.462, 9.316], [3.438, 7.023, 7.691], [1.775, 4.093, 6.961], [5.17, 2.417, 6.47], [2.434, 6.611, 10.521], [10.623, 6.948, 4.712], [3.255, 4.126, 9.611], [5.936, 3.997, 8.462], [4.59, 9.971, 6.597], [8.149, 9.54, 9.271], [0.739, 6.641, 7.302], [3.954, 6.849, 1.949], [5.207, 6.051, 9.736], [2.557, 4.259, 4.371], [5.959, 7.676, 7.49]]}}, "run_times": ["melt and quench on the learned potential PET-MAD-S 1.6, 3 runs (100 atoms): 3,372 to 4,160 s each on 4 vCPUs (Intel Xeon).", "r²SCAN+rVV10 relaxation in VASP, 6 runs (98 to 103 atoms): 392 to 851 s each on 16 vCPUs (AMD EPYC, Intel Xeon).", "r²SCAN response to a field in VASP, 4 runs (98 to 100 atoms): 1,758 to 3,308 s each on 16 vCPUs (AMD EPYC).", "r²SCAN+rVV10 force constants in VASP, 4 runs (98 to 100 atoms): 791 to 1,773 s each on 16 vCPUs (AMD EPYC, Intel Xeon).", "r²SCAN+rVV10 elastic constants in VASP, 6 runs (98 to 103 atoms): 1,070 to 2,668 s each on 16 vCPUs (AMD EPYC, Intel Xeon).", "HSE06 levels in VASP, 4 runs (98 to 100 atoms): 234 to 376 s each on 16 vCPUs (AMD EPYC, Intel Xeon).", "r²SCAN optical spectrum in VASP, 4 runs (98 to 100 atoms): 678 to 1,251 s each on 16 vCPUs (AMD EPYC, Intel Xeon).", "melt and quench on the learned potential PET-MAD-S 1.6 (with VASP's single points, to correct its pressure), 3 runs (98 to 103 atoms): 6,400 to 6,987 s each on 4 vCPUs (AMD EPYC)."]}